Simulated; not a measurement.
{"material": "amorphous Ta₂O₅", "defect": "interstitial Ti", "method": "These results are calculated by density functional theory, in the hybrid HSE06 unless a key names another functional. The film is modelled by 6 periodic cells, with no surface, which were chosen from 8 for a low energy and a wide gap. First the learned potential PET-MAD-S 1.6 quenched them from the melt at about 70 K/ps, with springs to keep hot anions from pairing. r²SCAN then aged each by keeping whichever of over 100 local disturbances lowered it, and r²SCAN+rVV10 relaxed it to zero stress. Plain r²SCAN then relaxed its atoms once more. Each site is a random hollow of a cell. The film only relaxes about the defect, and isn't melted or annealed with it, so an impurity that was there during growth may be bonded otherwise. The search can move the defect by a bond or more, and to another place at each charge. Our plane-wave PAW DFT code relaxed each charge at fixed volume and spin, first in r²SCAN (500 eV) from distorted starts and from the neighbouring charges' structures, and then in HSE06 (450 eV) from the best of those, at Γ. Spin–orbit coupling and zero-point motion are left out. Charged cells have Kumagai and Oba's correction, and vertical levels that of Gake et al., both in our own code, with the film's dielectric constants from perturbation theory in r²SCAN, at Γ in one to three of its cells. A carrier that is trapped away from the defect gets a point charge of its own, even in a neutral cell. With a distant carrier the correction is rough, and can be off by more than the error stated below.", "known_error": "In our tests, mostly on vacancies, H and main-group guests in oxides and nitrides, a site's thermodynamic level in HSE06 moved by 0.05 eV in VASP at the same structures (root mean square), by 0.2 in a cell four times as large, and by 0.2 with 60% more starts, which moved a mean of six sites by 0.1. Most hardly moved, and a few by 1 eV or more. Those starts moved HSE06's vertical levels by 0.4 eV, and formation energies in both HSE06 and r²SCAN by 0.2, apart from two sites in Si₃N₄. Where we compared them, HSE06's gaps of such cells lay from about 1.5 eV under measured ones (SiO₂ and AlN) to about 1 over (Nb₂O₅), so whether a level near an edge is in a real film's gap isn't settled.", "check_against_measurements": "In HSE06, eleven vertical levels in amorphous oxides were 0.9 eV from measured absorption, photoemission and detrapping energies (root mean square), which misses our bar of 0.6, though an absorption also has the attraction that these leave out. The error in a change was 1.2 eV, against 2.1 for predicting none. HSE06's thermodynamic levels in two silicate glasses failed against redox potentials in melts: under 80% of pairs were in order, and changes were worse than predicting none. A melt compensates each charge and these cells don't, and the errors follow the defect's charge, by about 1 eV for each unit.", "definitions": "A level is the Fermi level at which two relaxed charges are equal in energy, whatever barrier lies between them. A vertical level keeps the atoms of its first charge, and has no attraction between electron and hole. Each method's edges are its own highest filled and lowest empty levels of the same cell with nothing added. They can be tail states, and they and the film's own traps can lie on the miscoordinated atoms that a fast quench leaves. U is the level at which a charge gains an electron less that at which it loses one. It is given only at sites where every carrier is on or beside the defect, and the spin on the Ti changes in both steps with no bond between anions made or broken, so its mean needn't be the difference of the mean levels. A carrier counts as spread if under about half of it lies in a sphere of 15 atoms' volume. So small a cell can't hold a shallow, hydrogen-like state. A state with no unpaired electron is spin-restricted. Each method has its own state of each charge, which is the lowest that it found, except that one with a spread carrier has to be 0.7 eV lower to count, and one with a carrier trapped elsewhere 0.5 eV. Charges that weren't tried can be lower, as the film itself can trap further carriers. A bond is any contact within 0.45 Å of the covalent radii's sum that no third atom bridges at over 80°. But two cations, or two anions, that have two N or O neighbours in common count as bonded only if they share a filled orbital near the gap. Formation energies have the Fermi level at the method's own valence edge, and exchange atoms with ω-Ti. They leave out what the glass itself gained, where undoing the defect shows a gain. If the Ti held all the change, its formal valence would be the charge. An atom's spin or share is that in its Voronoi cell. Where a state lists contacts between the film's cations, two that have an N or O neighbour in common appear only if they share a filled orbital near the gap. A real bond can be missing from that list.", "charges_tried": ["+4", "+3", "+2", "+1", "0"], "site": "1 of 6", "place_angstrom": [5.94, 1.94, 9.54], "the_host_cells_atoms_by_number_of_bonds_in_r2scan": {"O": {"2": 53, "3": 22}, "Ta": {"5": 9, "6": 20, "7": 1}}, "structure_before_relaxing_made_from_the_r2scan_host": {"lattice_angstrom": [[11.413, -0.349, -0.217], [-0.349, 11.32, 0.13], [-0.217, 0.13, 11.125]], "positions_angstrom": {"O1": [8.39, 8.03, 9.64], "O2": [5.21, 3.06, 1.51], "O3": [7.69, 10.3, 8.72], "O4": [4.25, 1.83, 8.13], "O5": [6.27, 1.08, 4.28], "O6": [5.85, 6.81, 9.1], "O7": [4.13, 5.44, 6.31], "O8": [10.69, 1.02, 4.06], "O9": [8.63, 0.53, 6.04], "O10": [5.92, 9.08, 10.5], "O11": [3.2, 9.25, 10.87], "O12": [-0.06, 3.34, 7.17], "O13": [9.57, 10.36, 0.02], "O14": [6.86, 10.73, 1.04], "O15": [0.57, 10.47, 2.25], "O16": [1.5, 1.7, 1.94], "O17": [8.65, 8.27, 1.44], "O18": [6.28, 3.87, 9.94], "O19": [6.14, 5.51, 0.68], "O20": [3.11, 7.39, 8.04], "O21": [9.28, 5.94, 2.8], "O22": [1.87, -0.03, 10.65], "O23": [9.98, 3.54, 9.46], "O24": [7.25, 4.32, 3.04], "O25": [9.88, 3.52, 2.8], "O26": [8.43, 2.85, 4.96], "O27": [3.79, 1.83, 3.54], "O28": [4.26, 0.06, 5.82], "O29": [0.79, 9.4, 8.11], "O30": [2.76, 4.32, 2.14], "O31": [4.85, 0.27, 10.2], "O32": [7.99, 2.65, 7.74], "O33": [5.07, 8.6, 1.82], "O34": [8.62, 4.3, 0.26], "O35": [10.56, 4.83, 5.13], "O36": [10.38, 7.06, 7.51], "O37": [-0.1, 9.56, 10.89], "O38": [4.64, -0.11, 1.82], "O39": [7.36, 7.9, 7.12], "O40": [9.51, 7.58, 5.26], "O41": [2.03, 5.76, 4.74], "O42": [10.84, 8.05, 3.03], "O43": [1.51, 5.67, 7.2], "O44": [3.31, 2.27, -0.01], "O45": [3.38, 6.04, 10.67], "O46": [-0.06, 10.22, 5.11], "O47": [5.37, 9.81, 4.08], "O48": [7.79, 2.05, 1.37], "O49": [1.08, 4.5, 9.56], "O50": [0.58, 5.94, 2.25], "O51": [5.66, 3.14, 6.14], "O52": [4.26, 6.37, 3.05], "O53": [8.23, 5.36, 8.29], "O54": [10.3, 0.76, 1.53], "O55": [6.51, 0.71, 7.27], "O56": [1.75, 1.97, 8.68], "O57": [1.31, 8.18, 5.63], "O58": [0.87, 3.44, 4.14], "O59": [4.16, 7.89, 5.22], "O60": [0.0, 1.75, 10.65], "O61": [-0.08, 3.71, 1.16], "O62": [7.08, 7.5, 3.71], "O63": [2.76, 10.75, 8.67], "O64": [1.24, 7.51, 9.92], "O65": [10.34, 6.47, 0.13], "O66": [8.16, 1.45, 9.95], "O67": [2.15, 7.98, 2.87], "O68": [8.76, 9.84, 3.85], "O69": [7.89, 5.47, 5.55], "O70": [9.85, 9.88, 6.76], "O71": [5.2, 9.53, 7.87], "O72": [10.32, 0.97, 8.2], "O73": [2.59, 10.44, 4.03], "O74": [3.85, 4.58, 8.75], "O75": [2.52, 3.27, 6.22], "Ta76": [1.1, 9.34, 3.69], "Ta77": [3.37, 2.61, 1.91], "Ta78": [4.61, 0.02, 3.74], "Ta79": [1.64, 9.44, 9.86], "Ta80": [-0.04, 2.52, 2.77], "Ta81": [3.16, 1.22, 9.7], "Ta82": [8.88, 4.51, 4.22], "Ta83": [5.29, 7.96, 3.55], "Ta84": [5.01, 10.03, 0.52], "Ta85": [5.13, 5.49, 10.12], "Ta86": [-0.27, 8.85, 6.7], "Ta87": [9.63, 10.88, 5.09], "Ta88": [9.72, 8.22, -0.1], "Ta89": [4.08, 3.7, 7.03], "Ta90": [6.92, 3.82, 1.33], "Ta91": [2.92, 6.97, 6.23], "Ta92": [0.11, 2.85, 9.08], "Ta93": [0.8, 4.33, 5.88], "Ta94": [10.36, 4.92, 1.32], "Ta95": [4.39, 11.24, 7.65], "Ta96": [8.16, 3.8, 9.28], "Ta97": [2.38, 6.06, 2.94], "Ta98": [8.63, 6.63, 6.84], "Ta99": [8.56, 0.57, 0.56], "Ta100": [8.53, 0.69, 8.09], "Ta101": [6.61, 8.67, 8.83], "Ta102": [0.32, 0.05, 0.55], "Ta103": [9.0, 7.9, 3.32], "Ta104": [2.12, 6.02, 9.21], "Ta105": [7.01, 1.89, 5.72], "Ti106": [5.94, 1.94, 9.54]}}, "gap_in_hse06_ev": 4.85, "gap_in_r2scan_ev": 3.75, "levels": [{"charges": "+4/+3", "above_valence_edge_in_hse06_ev": 3.01, "below_conduction_edge_in_hse06_ev": 1.85, "above_valence_edge_in_r2scan_ev": 2.49}, {"charges": "+3/+2", "above_valence_edge_in_hse06_ev": 3.77, "below_conduction_edge_in_hse06_ev": 1.09, "above_valence_edge_in_r2scan_ev": 3.05}, {"charges": "+2/+1", "above_valence_edge_in_hse06_ev": 4.1, "below_conduction_edge_in_hse06_ev": 0.75, "above_valence_edge_in_r2scan_ev": 3.33, "notes_on_hse06": ["Here a carrier lies mainly on the film's atoms beyond the defect's first neighbours at charge +1, in a trap that the film has anyway or that the defect made."]}, {"charges": "+1/0", "above_valence_edge_in_hse06_ev": 4.11, "below_conduction_edge_in_hse06_ev": 0.74, "above_valence_edge_in_r2scan_ev": 3.42, "notes_on_hse06": ["Here a carrier lies mainly on the film's atoms beyond the defect's first neighbours at charge +1 and 0, in a trap that the film has anyway or that the defect made."]}], "vertical_levels": [{"from_charge": "+4", "to_charge": "+3", "above_valence_edge_in_hse06_ev": 3.99, "below_conduction_edge_in_hse06_ev": 0.86}, {"from_charge": "+3", "to_charge": "+4", "above_valence_edge_in_hse06_ev": 1.55, "below_conduction_edge_in_hse06_ev": 3.3}, {"from_charge": "+2", "to_charge": "+3", "above_valence_edge_in_hse06_ev": 2.67, "below_conduction_edge_in_hse06_ev": 2.18}], "u_by_charge_in_hse06_ev": {"+3": 0.76}, "states_in_hse06": [{"charge": "+4", "unpaired_electrons": 0, "lowest_of_the_charges_tried_at_fermi_levels": "below 3.01 eV", "formation_energy_in_r2scan_ev": -12.07, "correction_included_in_hse06_ev": 1.66, "bonds_of_the_added_Ti": "O at 1.83, O at 1.86, O at 1.95, O at 2.06, O at 2.06, O at 2.10 Å", "other_minima": [{"uncorrected_energy_over_this_in_hse06_ev": 0.14, "unpaired_electrons": 0}], "unpaired_electrons_tried_in_either_method": [0], "starts": {"HSE06": 3, "r²SCAN": 8}, "largest_force_ev_per_angstrom": 0.026, "relaxed_positions_of_atoms_that_moved_over_0.15_angstrom": {"O1": [8.38, 7.91, 9.76], "O2": [5.18, 2.92, 1.72], "O3": [7.78, 10.08, 8.83], "O4": [4.51, 2.06, 8.22], "O5": [6.2, 1.17, 3.85], "O6": [5.94, 6.59, 9.28], "O8": [10.51, 1.11, 3.95], "O9": [8.29, 0.21, 5.62], "O11": [3.2, 9.39, 10.78], "O15": [0.73, 10.48, 2.19], "O16": [1.41, 1.72, 1.72], "O18": [6.15, 3.62, 10.27], "O19": [5.94, 5.34, 0.8], "O26": [8.2, 2.78, 5.22], "O27": [3.56, 1.71, 3.5], "O28": [4.92, 0.29, 5.86], "O29": [0.71, 9.71, 8.11], "O31": [5.16, 0.4, 9.77], "O32": [7.37, 3.15, 8.24], "O34": [8.52, 4.49, 0.34], "O36": [10.48, 7.25, 7.44], "O38": [4.49, -0.21, 1.79], "O40": [9.51, 7.91, 5.3], "O44": [3.49, 2.17, -0.02], "O49": [0.93, 4.55, 9.5], "O51": [5.56, 3.04, 5.99], "O53": [8.52, 5.66, 8.36], "O55": [6.79, 0.8, 7.54], "O56": [1.81, 2.13, 8.7], "O60": [-0.1, 1.62, 10.4], "O63": [2.85, 10.85, 8.53], "O66": [7.8, 1.24, 10.04], "O68": [8.82, 9.87, 3.47], "O69": [8.03, 5.57, 5.54], "O70": [9.76, 10.2, 6.74], "O72": [9.92, 1.26, 8.08], "O73": [2.61, 10.39, 4.3], "Ta82": [8.81, 4.31, 4.34], "Ta84": [4.97, 9.85, 0.65], "Ta85": [4.95, 5.39, 10.25], "Ta86": [-0.18, 9.0, 6.65], "Ta87": [9.58, 10.87, 4.77], "Ta90": [6.84, 3.71, 1.45], "Ta92": [0.0, 2.9, 8.98], "Ta94": [10.37, 5.04, 1.45], "Ta95": [4.59, 11.1, 7.81], "Ta96": [8.24, 4.28, 9.51], "Ta98": [8.71, 6.78, 6.78], "Ta100": [8.78, -0.01, 7.53], "Ta101": [6.66, 8.44, 8.97], "Ta105": [6.71, 1.62, 5.52], "Ti106": [6.32, 2.0, 9.2]}}, {"charge": "+3", "unpaired_electrons": 1, "carriers": "on or beside the defect", "lowest_of_the_charges_tried_at_fermi_levels": "above 3.01 eV and below 3.77 eV", "formation_energy_in_r2scan_ev": -9.58, "correction_included_in_hse06_ev": 1.09, "bonds_of_the_added_Ti": "O at 1.80, O at 2.01, O at 2.09, O at 2.10, O at 2.16 Å", "atoms_with_most_spin": [{"atom": "Ti106", "spin": 0.89}], "unpaired_electrons_tried_in_either_method": [1], "starts": {"HSE06": 2, "r²SCAN": 10}, "largest_force_ev_per_angstrom": 0.033, "relaxed_positions_of_atoms_that_moved_over_0.15_angstrom": {"O2": [5.32, 2.85, 1.07], "O4": [4.16, 1.83, 8.41], "O8": [10.62, 1.01, 3.89], "O18": [6.19, 3.76, 9.78], "O22": [1.91, -0.31, 10.78], "O23": [9.94, 3.37, 9.53], "O27": [3.95, 1.91, 3.35], "O30": [2.92, 4.34, 2.06], "O31": [5.1, 0.23, 10.26], "O44": [3.43, 2.12, -0.22], "O54": [10.43, 0.84, 1.25], "O56": [1.53, 1.84, 8.14], "O60": [0.61, 1.63, 10.41], "O64": [1.2, 7.37, 9.99], "O66": [7.92, 1.35, 9.95], "O72": [10.22, 0.95, 8.35], "Ta79": [1.63, 9.24, 9.91], "Ta81": [2.46, 1.12, 9.52], "Ta84": [5.03, 9.86, 0.59], "Ta92": [0.01, 2.85, 8.91], "Ti106": [5.13, 2.04, 10.33]}}, {"charge": "+2", "unpaired_electrons": 2, "carriers": "on or beside the defect", "lowest_of_the_charges_tried_at_fermi_levels": "above 3.77 eV and below 4.10 eV", "formation_energy_in_r2scan_ev": -6.53, "correction_included_in_hse06_ev": 0.67, "bonds_of_the_added_Ti": "O at 2.09, O at 2.09, O at 2.14, O at 2.15, O at 2.18, O at 2.22 Å", "atoms_with_most_spin": [{"atom": "Ti106", "spin": 1.47}], "other_minima": [{"uncorrected_energy_over_this_in_hse06_ev": 0.29, "unpaired_electrons": 0}, {"uncorrected_energy_over_this_in_hse06_ev": 0.45, "unpaired_electrons": 2, "carriers": "some trapped elsewhere in the film"}], "unpaired_electrons_tried_in_either_method": [0, 2], "starts": {"HSE06": 4, "r²SCAN": 15}, "largest_force_ev_per_angstrom": 0.043, "relaxed_positions_of_atoms_that_moved_over_0.15_angstrom": {"O3": [7.76, 10.21, 8.57], "O10": [5.94, 9.22, 10.43], "O14": [6.81, 10.68, 1.23], "O26": [8.34, 2.88, 5.09], "O31": [4.97, 0.38, 10.16], "O32": [7.91, 2.58, 8.06], "O66": [8.07, 1.06, 10.01], "Ta96": [8.27, 4.01, 9.39], "Ta99": [8.55, 0.44, 0.68], "Ti106": [6.21, 1.8, 9.26]}}, {"charge": "+1", "unpaired_electrons": 1, "carriers": "some trapped elsewhere in the film", "lowest_of_the_charges_tried_at_fermi_levels": "above 4.10 eV and below 4.11 eV", "formation_energy_in_r2scan_ev": -3.19, "correction_included_in_hse06_ev": 0.3, "bonds_of_the_added_Ti": "O at 2.10, O at 2.11, O at 2.13, O at 2.14, O at 2.17, O at 2.21 Å", "atoms_with_most_spin": [{"atom": "Ti106", "spin": 1.45}, {"atom": "Ta100", "spin": -0.32, "from_the_added_atom_angstrom": 2.9, "bonds": "O at 1.83, O at 1.90, O at 2.08, O at 2.09, O at 2.10, O at 2.18 Å"}, {"atom": "Ta105", "spin": -0.18, "from_the_added_atom_angstrom": 3.6, "bonds": "O at 1.83, O at 1.86, O at 1.91, O at 2.07, O at 2.13, O at 2.56 Å"}], "other_minima": [{"uncorrected_energy_over_this_in_hse06_ev": 0.14, "unpaired_electrons": 3}, {"uncorrected_energy_over_this_in_hse06_ev": 0.26, "unpaired_electrons": 3}], "unpaired_electrons_tried_in_either_method": [1, 3], "starts": {"HSE06": 4, "r²SCAN": 14}, "largest_force_ev_per_angstrom": 0.03, "relaxed_positions_of_atoms_that_moved_over_0.15_angstrom": {"O3": [7.68, 10.2, 8.43], "O9": [8.5, 0.32, 5.9], "O10": [5.93, 9.28, 10.42], "O14": [6.82, 10.68, 1.24], "O26": [8.46, 2.88, 5.2], "O31": [4.93, 0.4, 10.19], "O32": [7.81, 2.65, 8.12], "O48": [7.8, 2.06, 1.2], "O55": [6.39, 0.75, 7.46], "O66": [8.05, 0.97, 9.97], "O72": [10.28, 1.16, 8.06], "Ta96": [8.23, 4.06, 9.42], "Ta99": [8.54, 0.42, 0.63], "Ti106": [6.2, 1.81, 9.3]}}, {"charge": "0", "unpaired_electrons": 2, "carriers": "some trapped elsewhere in the film", "lowest_of_the_charges_tried_at_fermi_levels": "above 4.11 eV", "formation_energy_in_r2scan_ev": 0.23, "bonds_of_the_added_Ti": "O at 2.09, O at 2.12, O at 2.14, O at 2.14, O at 2.19, O at 2.21 Å", "shortest_new_or_shortened_unbridged_contacts_between_the_films_cations": ["Ta100–Ta105 at 2.67 Å"], "atoms_with_most_spin": [{"atom": "Ti106", "spin": 1.51}], "trapped_pairs": [{"what": "a pair of electrons", "mainly_on": [{"atom": "Ta100", "share": 0.31, "from_the_added_atom_angstrom": 3.0, "bonds": "O at 1.84, O at 1.93, O at 2.09, O at 2.11, O at 2.16, O at 2.19, Ta at 2.67 Å"}, {"atom": "Ta105", "share": 0.26, "from_the_added_atom_angstrom": 3.5, "bonds": "O at 1.87, O at 1.93, O at 1.96, O at 2.11, O at 2.14, O at 2.37, Ta at 2.67 Å"}]}], "other_minima": [{"uncorrected_energy_over_this_in_hse06_ev": 0.21, "unpaired_electrons": 2}, {"uncorrected_energy_over_this_in_hse06_ev": 0.3, "unpaired_electrons": 0}, {"uncorrected_energy_over_this_in_hse06_ev": 0.5, "unpaired_electrons": 4}, {"uncorrected_energy_over_this_in_hse06_ev": 0.54, "unpaired_electrons": 0}], "unpaired_electrons_tried_in_either_method": [0, 2, 4], "starts": {"HSE06": 6, "r²SCAN": 18}, "largest_force_ev_per_angstrom": 0.03, "relaxed_positions_of_atoms_that_moved_over_0.15_angstrom": {"O3": [7.66, 10.16, 8.35], "O5": [6.21, 1.05, 4.5], "O6": [5.85, 6.83, 9.27], "O9": [8.47, 0.24, 5.83], "O10": [5.92, 9.32, 10.4], "O14": [6.85, 10.67, 1.24], "O24": [7.29, 4.15, 3.13], "O26": [8.58, 2.87, 5.25], "O31": [4.91, 0.41, 10.25], "O32": [7.75, 2.68, 8.11], "O39": [7.25, 7.8, 7.1], "O48": [7.78, 2.06, 1.12], "O53": [8.33, 5.48, 8.28], "O55": [6.34, 0.72, 7.52], "O60": [-0.11, 1.65, 10.54], "O66": [8.02, 0.92, 9.92], "O68": [8.83, 9.81, 3.68], "O70": [9.98, 9.98, 6.74], "O71": [5.09, 9.45, 7.79], "O72": [10.26, 1.21, 7.97], "Ta95": [4.3, 11.11, 7.64], "Ta96": [8.21, 4.06, 9.42], "Ta99": [8.55, 0.41, 0.58], "Ta100": [8.51, 0.67, 7.88], "Ta105": [7.14, 1.91, 5.96], "Ti106": [6.16, 1.82, 9.34]}}]}